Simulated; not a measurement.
{"material": "amorphous Si₆₉Ca₃₁ oxynitride with 50% N", "nominal_atomic_percent": {"Ca": 13.18, "N": 28.74, "O": 28.74, "Si": 29.34}, "how_its_cells_were_made": "The learned potential PET-MAD-S 1.6 cooled 6 melts of about 100 atoms (starting temperature 3600 to 4100 K) at 78 to 90 K/ps, with its pressure corrected to DFT's, to 45% of their starting temperature, and then to 300 K in a few ps. VASP, in r²SCAN+rVV10 without spin, then relaxed each glass's atoms and volume at 0 K. Springs kept the hot anions from pairing. So fast a quench leaves more disorder than a real glass has, and the composition may really crystallise or unmix.", "cell": "Number 5 of 6. One cell's values scatter about the glass's.", "atoms_in_the_cell": {"Ca": 13, "N": 28, "O": 29, "Si": 29}, "structure": {"method": "A learned potential's quench, last relaxed in r²SCAN+rVV10 by our DFT code.", "cubic_cell_side_angstrom": 10.858, "positions_angstrom": {"Ca": [[0.51, 4.56, 10.5], [1.48, 8.93, 3.62], [7.95, 0.94, 2.69], [6.2, 4.61, 9.39], [6.44, 1.15, 6.23], [5.61, 6.75, 6.41], [10.56, 4.96, 5.68], [2.51, 3.98, 7.71], [0.67, 0.62, 8.79], [9.42, 5.37, 2.22], [3.49, 2.91, 0.16], [0.76, 8.09, 10.66], [6.04, 0.57, 10.29]], "N": [[10.06, 8.64, 5.58], [5.07, 0.4, 7.96], [1.69, 7.02, 6.51], [2.97, 4.53, 5.16], [3.99, 9.23, 3.22], [2.62, 1.95, 8.84], [4.58, 9.67, 0.26], [7.41, 7.15, 5.08], [2.11, 4.08, 2.35], [1.98, 9.76, 1.37], [4.5, 2.74, 6.75], [6.03, 1.98, 1.71], [4.91, 6.8, 10.57], [8.5, 7.43, 2.53], [10.58, 10.39, 10.67], [8.98, 0.56, 5.99], [0.09, 0.97, 2.29], [5.52, 8.64, 8.53], [5.17, 4.51, 0.9], [2.99, 7.74, 9.28], [9.6, 6.79, 7.12], [9.8, 2.52, 9.37], [0.71, 8.86, 8.09], [6.04, 4.58, 5.21], [5.71, 6.85, 2.67], [5.61, 0.63, 4.11], [3.33, 6.62, 2.05], [7.85, 10.01, 9.56]], "O": [[0.67, 6.17, 1.36], [10.67, 9.02, 2.09], [3.73, 0.83, 2.04], [5.17, 2.57, 9.43], [8.99, 10.02, 3.72], [6.59, 9.11, 3.53], [10.45, 2.48, 4.6], [8.42, 1.21, 0.35], [5.36, 9.46, 5.83], [7.77, 8.8, 7.11], [2.68, 4.98, 9.95], [7.79, 2.54, 4.6], [0.24, 4.3, 7.8], [8.86, 4.89, 4.42], [7.28, 4.22, 2.64], [4.3, 2.93, 3.78], [8.53, 4.8, 8.58], [4.4, 5.61, 8.11], [7.53, 3.55, 0.09], [8.33, 9.89, 1.33], [2.01, 2.03, 4.19], [9.89, 3.54, 1.01], [1.41, 6.34, 3.91], [0.5, 10.82, 4.75], [7.72, 7.17, 9.09], [10.23, 6.44, 9.81], [9.07, 3.2, 6.7], [3.24, 9.3, 7.11], [3.83, 7.1, 4.79]], "Si": [[4.21, 1.85, 8.22], [0.07, 7.89, 6.88], [9.81, 10.26, 5.12], [7.41, 4.2, 4.31], [2.67, 3.44, 3.75], [5.34, 9.86, 4.21], [1.89, 5.74, 2.31], [4.65, 3.71, 5.45], [9.09, 6.36, 8.71], [0.57, 1.37, 3.8], [4.95, 1.55, 2.91], [3.59, 10.06, 1.59], [3.68, 6.16, 9.47], [4.79, 9.75, 7.38], [8.55, 7.81, 6.06], [8.9, 10.5, 10.74], [9.08, 8.95, 2.43], [8.99, 2.71, 10.83], [9.66, 3.62, 8.17], [9.13, 2.12, 5.49], [7.28, 8.74, 8.68], [0.48, 10.51, 1.35], [6.44, 3.56, 1.38], [4.23, 7.51, 3.19], [2.25, 8.24, 7.82], [4.55, 8.42, 10.02], [7.11, 7.52, 3.46], [2.49, 6.22, 5.18], [4.89, 6.1, 1.3]]}}, "density": {"method": "The volume that VASP's r²SCAN+rVV10 gave after the learned potential's quench.", "known_error": "It was 4% from the measured density (root mean square) in 45 oxide glasses and dense films.", "g_per_cm3": 2.84}, "thermal_conductivity": {"method": "Calculated by the harmonic theory of Allen and Feldman, in r²SCAN+rVV10 without spin, by our plane-wave PAW DFT code. That relaxed the cell's atoms again at its volume, to 0.003 eV/Å, and found its force constants by perturbation theory, at 500 eV and Γ. They were interpolated to 4×4×4 wavevectors, with the long-ranged forces of the Born charges. A mode's diffusivity sums its couplings to the others by the heat flux, and we gave that sum's delta function a Gaussian's standard deviation of 1.5 meV, which is four spacings of the lower half of the modes. The modes have Bose–Einstein statistics, and the structure is frozen at every temperature. Anharmonicity, the long free paths of sound waves, any electrons' heat and a film's interfaces are left out.", "known_error": "It usually reads low, and it failed its check on films. For about 55 bulk oxide glasses at room temperature, it gave a median 0.8 of the measured value, and 0.65 to 1.1 for eight in ten. About a quarter of those were measured as diffusivities, which we multiplied by our own heat capacities. For 19 oxide and nitride films the median was 0.8 too, but that range was 0.5 to 1.6, and it predicted the changes between one laboratory's films no better than assuming none. In–Zn and In–Ga–Zn oxides read 0.45 to 0.75, and no oxide of Hf or Zr could be checked. Other temperatures are nearly unchecked, and the cold values can be much lower still, as Si₃N₄'s was at 100 K.", "at_300_k_w_per_m_k": 0.964, "along_x_y_and_z_at_300_k_w_per_m_k": [0.993, 0.984, 0.914], "by_temperature_w_per_m_k": {"100 K": 0.445, "150 K": 0.646, "200 K": 0.787, "250 K": 0.889, "300 K": 0.964, "400 K": 1.06, "500 K": 1.13, "600 K": 1.16}}, "dielectric_response": {"method": "Perturbation theory in r²SCAN+rVV10 by our DFT code, on a shifted 2×2×2 mesh, with the ions' part from the harmonic modes at Γ. One soft mode can dominate that part in a cell.", "known_error": "These weren't themselves checked against measurements. In 356 oxide cells both constants were a median 2% above those of a method in VASP, whose static constant erred by about 25% against measured oxides. That one was 1.6 to 1.8 times too high for five of nine films with much La or Zr, and only 0.4 to 0.6 of the four highest measured constants, those of Nb₂O₅, SrTa₂O₆, LaLuO₃ and a bismuth borate.", "electronic_dielectric_constant": 3.3, "static_dielectric_constant": 9.31, "mean_born_charges_e": {"Ca": 2.38, "N": -2.27, "O": -1.97, "Si": 3.1}}, "run_times": ["r²SCAN+rVV10 relaxation, perturbation theory with a field and Allen–Feldman sums in our DFT code (99 atoms): 389 s on 16 vCPUs (AMD EPYC)."]}